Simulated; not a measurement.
{"formula": "BaAg2SnSe4", "space_group": "I222", "property": "point defect", "of": {"defect": "Al on Sn's site"}, "method": {"name": "HSE06 supercell at one k-point, with the atoms held where r²SCAN+rVV10 left them after a search in PBEsol, and corrected for its size", "program": "VASP 6.6.1, with our DFT code for the band gap and the permittivities, and pydefect 0.10.1 for the correction"}, "notes": ["Charges from +1 to −1 were calculated, in a supercell of 48 atoms whose images lie 11.2 Å apart. There, at one mean-value k-point, away from Γ, VASP relaxed eight defect structures with PBEsol, and then, with r²SCAN+rVV10, the best at each charge that the defect held. A relaxation stops, often at its first step in the second functional, once it is predicted to gain under 4 meV more in the first or 8 meV in the second, and that gain is counted. One that runs out of steps may have up to 50 meV left. The size correction (after Kumagai and Oba) uses a static permittivity of 10.6 to 14.5 by axis.", "Only the nearest neighbours are listed, so longer bonds may be left out.", "A shallow level's depth isn't the hybrid's own, since the model takes its mass and permittivity from the study in r²SCAN.", "The remaining notes are on the crystal's structure and ground state.", "r²SCAN+rVV10 puts Cu's and Ag's filled d levels too high, so such a compound's gap is typically 0.6 to 1.1 eV too narrow, and can close."], "caution": "Some of these results are doubtful; see the notes after them.", "structure": {"cell": {"a": 7.14, "b": 7.463, "c": 8.339}, "sites": [["Ag", "4i", 0, 0, 0.3208], ["Ba", "2b", 0.5, 0, 0], ["Sn", "2d", 0, 0.5, 0], ["Se", "8k", 0.205, 0.3019, 0.1738]], "relaxed_in": "r²SCAN+rVV10", "starting_structure": "a measured one from the Crystallography Open Database"}, "values": {"host_band_gap_eV": 0.87, "stable_charges": [0, -1], "transition_levels": [{"charges": "0/-1", "above_valence_band_eV": 0.03, "below_conduction_band_eV": 0.83, "kind": "shallow acceptor"}]}, "ground_state": {"method": "r²SCAN+rVV10", "program": "our DFT code", "energy_above_hull_meV_per_atom": 0, "magnetic_order": "none"}, "notes_on_the_results": {"notes": ["VASP then ran HSE06 on two of the defect's structures and on the perfect cell, with the atoms held. Those are the states that were stable in r²SCAN or might become so, and the hybrid hasn't tested any other charge. The valence-band top is the perfect cell's highest level, moved by r²SCAN's step from its k-point to the true top, and the gap of 0.9 eV is HSE06's by our DFT code. These values leave out spin–orbit coupling, which hardly changes the ground state's gap.", "As the Fermi level rises through the gap, the defect's charge goes from 0 to −1. (0/−1) is shallow: no deeper state of its hole was found, and a hydrogen-like model with a calculated band mass of 0.36 free-electron masses binds it by roughly 0.032 eV. No positive state was found to be stable in the gap.", "Counting from the valence-band top, the study from r²SCAN+rVV10's energies, in the same gap, has (0/−1) shallow, about 0.032 eV from the valence-band top by a hydrogen-like model.", "At a charge of −1, it has 4 Se at 2.39 Å, where Sn had 4 Se at 2.54 Å.", "In HSE06 some of the charge is in a band at a charge of 0, so that state is left out.", "These further numbers aren't settled. A state at a charge of 0 isn't counted, since some of the charge is in a band. If it is counted, then by HSE06's own states, at 0 and −1, (0/−1) lies 0.13 eV inside the valence band. The energy of so spread a hole depends on the cell. At its one k-point, the perfect crystal's highest filled level lies 0.35 eV below the valence-band top, and the hole gains up to 0.10 eV by exchange with itself."], "on_the_method": {"known_error": "Only two deep acceptors' levels were checked, which were 0.06 and 0.13 eV deeper than measured."}}, "run_times": {"this_property": ["Our DFT code, r²SCAN single point, 2 runs (8 atoms): 7 s (45 k-points) and 13 s (192 k-points) on 4 vCPUs (AMD EPYC).", "Our DFT code, r²SCAN single point with band energies, 2 runs (8 atoms, 108 k-points): 13 s (bands at 8 k-points) and 33 s (bands at 95 k-points) on 4 vCPUs (AMD EPYC).", "Our DFT code, HSE06 single point with band energies (8 atoms, 4×4×4 k-mesh, bands at 2 k-points): 62 s on 16 vCPUs (AMD EPYC).", "Our DFT code, HSE06 single point (8 atoms, 4×4×4 k-mesh): 48 s on 16 vCPUs (AMD EPYC).", "Our DFT code, r²SCAN single point with band energies (8 atoms, 96 k-points, bands at 4 k-points): 14 s on 4 vCPUs (AMD EPYC).", "Our DFT code, r²SCAN DFPT Γ-point phonons, permittivity and Born charges with their ground state (8 atoms, 192 k-points, 8×8×8 k-mesh for the density and further k-points of its own for the field's response): 1.9 min on 16 vCPUs (AMD EPYC).", "pydefect, finite-size charge corrections, 8 runs: 2 to 3 s each on 4 vCPUs (AMD EPYC), summing to 17 s.", "Its runs, timed or not, include those on the perfect crystal, and the semilocal search for the defect's structures."]}}